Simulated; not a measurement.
{"series": "Core levels of the products of the adsorption of WCl6 on the metals, nitrides and oxides that meet in selective deposition", "what_changes": "the surface", "about": "These values are gathered from the members' own records, and the series may have further members that aren't given here. A pair of members is compared in the methods that have both. The methods disagree on it if two put it in opposite orders, each by more than any stated margin, and it's otherwise too close to tell if one is within that margin. Signs are counted likewise. A percentage is null where the mean size is within the margin. Agreement between methods doesn't show that they're right.", "quantities": [{"quantity": "W 4f7/2 binding energy from the Fermi level, in eV", "methods_and_checks": ["Plane-wave PAW DFT in VASP 6.6.1, as the difference of total energies with and without a core hole, corrected on a surface for the hole's periodic images. Each functional takes the same structure, which r²SCAN+rVV10 in our DFT code relaxed, mostly from a learned potential's proposal. Each element's binding energies are tied to one measured line, so the functionals' agreement on their size shows little, and it's their changes between members that test them. The runs have a frozen core, and on our test molecules r²SCAN's 2p shifts of Al, Si, P and S were on average 6 to 7% larger than all-electron PySCF's, by up to 0.6 eV, and some metals' were off by as large a share or more. A small shift whose initial- and final-state parts nearly cancel can be off by a larger one. A member with unlike atoms of an element gives the sort that its note names. Unless the quantity names an element, that atom can be of another element from one member to the next, as the one that binds comes first. Outside metals each face has its own zero, its vacuum level, so a change of binding energy between faces includes that of their potentials, and spectra wouldn't show it as it stands. Members can differ in their site and coverage, and their own records have the known errors."], "members": [{"member": "bare Co(0001)", "note": "4f7/2 of W in Cl4W, bonded to 4 Cl, and to 5 Co of the surface; its own record has a doubt; its sort is unchecked against measurements", "r²SCAN": 31.83, "RPBE": 32.05, "PBEsol": 32.09}, {"member": "bare Ru(0001)", "note": "4f7/2 of W in Cl4W, bonded to 4 Cl, and to 3 Ru of the surface; its own record has a doubt; its sort is unchecked against measurements", "r²SCAN": 32.18, "RPBE": 32.16, "PBEsol": 32.16}, {"member": "Ru(0001), with a quarter layer of O in hcp hollows (2×2)", "note": "4f7/2 of W in Cl4W, bonded to 4 Cl, and to O and 2 Ru of the surface; its sort is unchecked against measurements", "r²SCAN": 32.88, "RPBE": 32.76, "PBEsol": 32.72}, {"member": "bare Mo(110)", "note": "4f7/2 of W in Cl2W, bonded to 2 Cl, and to 4 Mo of the surface; its sort is unchecked against measurements", "r²SCAN": 31.15, "RPBE": 31.16, "PBEsol": 31.17}, {"member": "bare W(110)", "note": "4f7/2 of W in Cl4W, bonded to 4 Cl, and to 4 W of the surface; its sort is unchecked against measurements", "r²SCAN": 31.64, "RPBE": 31.65, "PBEsol": 31.66}, {"member": "bare TiN(100)", "note": "4f7/2 of W in Cl4W, bonded to 4 Cl, and to N and Ti of the surface; its sort is unchecked against measurements", "r²SCAN": 31.85, "RPBE": 31.88, "PBEsol": 31.89}], "agreement": {"margin": 0.1, "all methods": {"on_each_member's_sign": {"agree": 6, "disagree": 0}, "on_each_pair's_order": {"agree": 13, "disagree": 0, "too_close_to_tell": 2}}, "RPBE against r²SCAN": {"on_each_member's_sign": {"agree": 6, "disagree": 0}, "on_each_pair's_order": {"agree": 14, "disagree": 0, "too_close_to_tell": 1}, "mean_difference": 0.0217, "mean_absolute_difference_as_percent_of_the_mean_size": 0.2, "mean_absolute_difference_in_changes_between_members_as_percent_of_their_mean_size": 18.0}, "PBEsol against r²SCAN": {"on_each_member's_sign": {"agree": 6, "disagree": 0}, "on_each_pair's_order": {"agree": 13, "disagree": 0, "too_close_to_tell": 2}, "mean_difference": 0.0267, "mean_absolute_difference_as_percent_of_the_mean_size": 0.3, "mean_absolute_difference_in_changes_between_members_as_percent_of_their_mean_size": 22.2}}}, {"quantity": "shift from free WCl6's W bonded to 6 Cl, in eV", "methods_and_checks": ["Plane-wave PAW DFT in VASP 6.6.1, as the difference of total energies with and without a core hole, corrected on a surface for the hole's periodic images. Each functional takes the same structure, which r²SCAN+rVV10 in our DFT code relaxed, mostly from a learned potential's proposal. Each element's binding energies are tied to one measured line, so the functionals' agreement on their size shows little, and it's their changes between members that test them. The runs have a frozen core, and on our test molecules r²SCAN's 2p shifts of Al, Si, P and S were on average 6 to 7% larger than all-electron PySCF's, by up to 0.6 eV, and some metals' were off by as large a share or more. A small shift whose initial- and final-state parts nearly cancel can be off by a larger one. A member with unlike atoms of an element gives the sort that its note names. Unless the quantity names an element, that atom can be of another element from one member to the next, as the one that binds comes first. Outside metals each face has its own zero, its vacuum level, so a change of binding energy between faces includes that of their potentials, and spectra wouldn't show it as it stands. Members can differ in their site and coverage, and their own records have the known errors."], "members": [{"member": "bare Co(0001)", "note": "4f7/2 of W in Cl4W, bonded to 4 Cl, and to 5 Co of the surface; counted from free WCl6's W bonded to 6 Cl; its own record has a doubt; its sort is unchecked against measurements", "r²SCAN": -6.33, "RPBE": -5.82, "PBEsol": -5.43}, {"member": "bare Ru(0001)", "note": "4f7/2 of W in Cl4W, bonded to 4 Cl, and to 3 Ru of the surface; counted from free WCl6's W bonded to 6 Cl; its own record has a doubt; its sort is unchecked against measurements", "r²SCAN": -5.95, "RPBE": -5.62, "PBEsol": -5.29}, {"member": "Ru(0001), with a quarter layer of O in hcp hollows (2×2)", "note": "4f7/2 of W in Cl4W, bonded to 4 Cl, and to O and 2 Ru of the surface; counted from free WCl6's W bonded to 6 Cl; its sort is unchecked against measurements", "r²SCAN": -5.08, "RPBE": -4.87, "PBEsol": -4.6}, {"member": "bare Mo(110)", "note": "4f7/2 of W in Cl2W, bonded to 2 Cl, and to 4 Mo of the surface; counted from free WCl6's W bonded to 6 Cl; its sort is unchecked against measurements", "r²SCAN": -7.38, "RPBE": -7.04, "PBEsol": -6.71}, {"member": "bare W(110)", "note": "4f7/2 of W in Cl4W, bonded to 4 Cl, and to 4 W of the surface; counted from free WCl6's W bonded to 6 Cl; its sort is unchecked against measurements", "r²SCAN": -6.61, "RPBE": -6.32, "PBEsol": -6.05}, {"member": "bare TiN(100)", "note": "4f7/2 of W in Cl4W, bonded to 4 Cl, and to N and Ti of the surface; counted from free WCl6's W bonded to 6 Cl; its sort is unchecked against measurements", "r²SCAN": -8.61, "RPBE": -8.14, "PBEsol": -7.82}, {"member": "hydroxylated monoclinic HfO₂(-111), with 2.3 terminal OH and 2.3 bridging OH per nm²", "note": "4f7/2 of W in Cl5W, bonded to 5 Cl, and to O of the surface; counted from free WCl6's W bonded to 6 Cl; its own record has a doubt; its sort is unchecked against measurements. Its energy was slow to settle, probably as electrons drifted into a level that the hole pulls down, so every functional's value may include some or all of that transfer.", "r²SCAN": -2.13, "HSE06": -2.0, "PBEsol": -2.09}], "agreement": {"margin": 0.1, "all methods": {"on_each_member's_sign": {"agree": 7, "disagree": 0}, "on_each_pair's_order": {"agree": 21, "disagree": 0}}, "PBEsol against r²SCAN": {"on_each_member's_sign": {"agree": 7, "disagree": 0}, "on_each_pair's_order": {"agree": 21, "disagree": 0}, "mean_difference": 0.586, "mean_absolute_difference_as_percent_of_the_mean_size": 9.7, "mean_absolute_difference_in_changes_between_members_as_percent_of_their_mean_size": 13.4}, "RPBE against r²SCAN": {"on_each_member's_sign": {"agree": 6, "disagree": 0}, "on_each_pair's_order": {"agree": 15, "disagree": 0}, "mean_difference": 0.358, "mean_absolute_difference_as_percent_of_the_mean_size": 5.4, "mean_absolute_difference_in_changes_between_members_as_percent_of_their_mean_size": 9.2}}}, {"quantity": "Cl 2p3/2 binding energy from the Fermi level, in eV", "methods_and_checks": ["Plane-wave PAW DFT in VASP 6.6.1, as the difference of total energies with and without a core hole, corrected on a surface for the hole's periodic images. Each functional takes the same structure, which r²SCAN+rVV10 in our DFT code relaxed, mostly from a learned potential's proposal. Each element's binding energies are tied to one measured line, so the functionals' agreement on their size shows little, and it's their changes between members that test them. The runs have a frozen core, and on our test molecules r²SCAN's 2p shifts of Al, Si, P and S were on average 6 to 7% larger than all-electron PySCF's, by up to 0.6 eV, and some metals' were off by as large a share or more. A small shift whose initial- and final-state parts nearly cancel can be off by a larger one. A member with unlike atoms of an element gives the sort that its note names. Unless the quantity names an element, that atom can be of another element from one member to the next, as the one that binds comes first. Outside metals each face has its own zero, its vacuum level, so a change of binding energy between faces includes that of their potentials, and spectra wouldn't show it as it stands. Members can differ in their site and coverage, and their own records have the known errors."], "members": [{"member": "bare Co(0001)", "note": "2p3/2 of Cl, bonded to 3 Co of the surface; its sort is unchecked against measurements", "r²SCAN": 198.56, "RPBE": 198.62, "PBEsol": 198.67}, {"member": "bare Ru(0001)", "note": "2p3/2 of Cl, bonded to 3 Ru of the surface; its sort is unchecked against measurements", "r²SCAN": 198.79, "RPBE": 198.88, "PBEsol": 198.95}, {"member": "Ru(0001), with a quarter layer of O in hcp hollows (2×2)", "note": "2p3/2 of Cl, bonded to 3 Ru of the surface; its sort is unchecked against measurements", "r²SCAN": 198.34, "RPBE": 198.45, "PBEsol": 198.52}, {"member": "bare Mo(110)", "note": "2p3/2 of Cl, bonded to 3 Mo of the surface; its sort is unchecked against measurements", "r²SCAN": 199.35, "RPBE": 199.38, "PBEsol": 199.43}, {"member": "bare W(110)", "note": "2p3/2 of Cl, bonded to 3 W of the surface; its sort is unchecked against measurements", "r²SCAN": 199.53, "RPBE": 199.58, "PBEsol": 199.62}, {"member": "bare TiN(100)", "note": "2p3/2 of Cl, bonded to Ti of the surface; its sort is unchecked against measurements", "r²SCAN": 197.81, "RPBE": 197.82, "PBEsol": 197.82}], "agreement": {"margin": 0.1, "all methods": {"on_each_member's_sign": {"agree": 6, "disagree": 0}, "on_each_pair's_order": {"agree": 15, "disagree": 0}}, "RPBE against r²SCAN": {"on_each_member's_sign": {"agree": 6, "disagree": 0}, "on_each_pair's_order": {"agree": 15, "disagree": 0}, "mean_difference": 0.0583, "mean_absolute_difference_as_percent_of_the_mean_size": 0.0, "mean_absolute_difference_in_changes_between_members_as_percent_of_their_mean_size": 5.8}, "PBEsol against r²SCAN": {"on_each_member's_sign": {"agree": 6, "disagree": 0}, "on_each_pair's_order": {"agree": 15, "disagree": 0}, "mean_difference": 0.105, "mean_absolute_difference_as_percent_of_the_mean_size": 0.1, "mean_absolute_difference_in_changes_between_members_as_percent_of_their_mean_size": 9.4}}}, {"quantity": "shift from free WCl6's Cl bonded to W, in eV", "methods_and_checks": ["Plane-wave PAW DFT in VASP 6.6.1, as the difference of total energies with and without a core hole, corrected on a surface for the hole's periodic images. Each functional takes the same structure, which r²SCAN+rVV10 in our DFT code relaxed, mostly from a learned potential's proposal. Each element's binding energies are tied to one measured line, so the functionals' agreement on their size shows little, and it's their changes between members that test them. The runs have a frozen core, and on our test molecules r²SCAN's 2p shifts of Al, Si, P and S were on average 6 to 7% larger than all-electron PySCF's, by up to 0.6 eV, and some metals' were off by as large a share or more. A small shift whose initial- and final-state parts nearly cancel can be off by a larger one. A member with unlike atoms of an element gives the sort that its note names. Unless the quantity names an element, that atom can be of another element from one member to the next, as the one that binds comes first. Outside metals each face has its own zero, its vacuum level, so a change of binding energy between faces includes that of their potentials, and spectra wouldn't show it as it stands. Members can differ in their site and coverage, and their own records have the known errors."], "members": [{"member": "bare Co(0001)", "note": "2p3/2 of Cl, bonded to 3 Co of the surface; counted from free WCl6's Cl bonded to W; its sort is unchecked against measurements", "r²SCAN": -2.11, "RPBE": -2.18, "PBEsol": -1.91}, {"member": "bare Ru(0001)", "note": "2p3/2 of Cl, bonded to 3 Ru of the surface; counted from free WCl6's Cl bonded to W; its sort is unchecked against measurements", "r²SCAN": -1.85, "RPBE": -1.84, "PBEsol": -1.56}, {"member": "Ru(0001), with a quarter layer of O in hcp hollows (2×2)", "note": "2p3/2 of Cl, bonded to 3 Ru of the surface; counted from free WCl6's Cl bonded to W; its sort is unchecked against measurements", "r²SCAN": -2.14, "RPBE": -2.11, "PBEsol": -1.86}, {"member": "bare Mo(110)", "note": "2p3/2 of Cl, bonded to 3 Mo of the surface; counted from free WCl6's Cl bonded to W; its sort is unchecked against measurements", "r²SCAN": -1.71, "RPBE": -1.76, "PBEsol": -1.52}, {"member": "bare W(110)", "note": "2p3/2 of Cl, bonded to 3 W of the surface; counted from free WCl6's Cl bonded to W; its sort is unchecked against measurements", "r²SCAN": -1.24, "RPBE": -1.32, "PBEsol": -1.15}, {"member": "bare TiN(100)", "note": "2p3/2 of Cl, bonded to Ti of the surface; counted from free WCl6's Cl bonded to W; its sort is unchecked against measurements", "r²SCAN": -5.18, "RPBE": -5.14, "PBEsol": -4.96}, {"member": "hydroxylated monoclinic HfO₂(-111), with 2.3 terminal OH and 2.3 bridging OH per nm²", "note": "2p3/2 of Cl, bonded to Hf of the surface; counted from free WCl6's Cl bonded to W; its sort is unchecked against measurements", "r²SCAN": -2.95, "HSE06": -3.0, "PBEsol": -2.87}], "agreement": {"margin": 0.1, "all methods": {"on_each_member's_sign": {"agree": 7, "disagree": 0}, "on_each_pair's_order": {"agree": 19, "disagree": 0, "too_close_to_tell": 2}}, "PBEsol against r²SCAN": {"on_each_member's_sign": {"agree": 7, "disagree": 0}, "on_each_pair's_order": {"agree": 19, "disagree": 0, "too_close_to_tell": 2}, "mean_difference": 0.193, "mean_absolute_difference_as_percent_of_the_mean_size": 7.9, "mean_absolute_difference_in_changes_between_members_as_percent_of_their_mean_size": 7.1}, "RPBE against r²SCAN": {"on_each_member's_sign": {"agree": 6, "disagree": 0}, "on_each_pair's_order": {"agree": 13, "disagree": 0, "too_close_to_tell": 2}, "mean_difference": -0.02, "mean_absolute_difference_as_percent_of_the_mean_size": 2.0, "mean_absolute_difference_in_changes_between_members_as_percent_of_their_mean_size": 4.5}}}, {"quantity": "shift from the substrate's own line, of a surface atom that the species has changed, in eV", "methods_and_checks": ["Plane-wave PAW DFT in VASP 6.6.1, as the difference of total energies with and without a core hole, corrected on a surface for the hole's periodic images. Each functional takes the same structure, which r²SCAN+rVV10 in our DFT code relaxed, mostly from a learned potential's proposal. Each element's binding energies are tied to one measured line, so the functionals' agreement on their size shows little, and it's their changes between members that test them. The runs have a frozen core, and on our test molecules r²SCAN's 2p shifts of Al, Si, P and S were on average 6 to 7% larger than all-electron PySCF's, by up to 0.6 eV, and some metals' were off by as large a share or more. A small shift whose initial- and final-state parts nearly cancel can be off by a larger one. A member with unlike atoms of an element gives the sort that its note names. Unless the quantity names an element, that atom can be of another element from one member to the next, as the one that binds comes first. Outside metals each face has its own zero, its vacuum level, so a change of binding energy between faces includes that of their potentials, and spectra wouldn't show it as it stands. Members can differ in their site and coverage, and their own records have the known errors."], "members": [{"member": "bare Co(0001)", "note": "2p3/2 of surface Co bonded to 9 Co, and to W of the species; its own record has a doubt; its sort is unchecked against measurements", "r²SCAN": 0.26, "RPBE": 0.34, "PBEsol": 0.33}, {"member": "bare Ru(0001)", "note": "3d5/2 of surface Ru bonded to 9 Ru, and to W of the species; its sort is unchecked against measurements", "r²SCAN": -0.16, "RPBE": -0.11, "PBEsol": -0.11}, {"member": "Ru(0001), with a quarter layer of O in hcp hollows (2×2)", "note": "3d5/2 of surface Ru bonded to 9 Ru, and to Cl and W of the species; its sort is unchecked against measurements", "r²SCAN": -0.27, "RPBE": -0.24, "PBEsol": -0.22}, {"member": "bare Mo(110)", "note": "3d5/2 of surface Mo bonded to 10 Mo, and to Cl of the species; its sort is unchecked against measurements", "r²SCAN": -0.15, "RPBE": -0.16, "PBEsol": -0.16}, {"member": "bare W(110)", "note": "4f7/2 of surface W bonded to 10 W, and to Cl of the species; its sort is unchecked against measurements", "r²SCAN": -0.15, "RPBE": -0.14, "PBEsol": -0.13}, {"member": "bare TiN(100)", "note": "2p3/2 of surface Ti bonded to 5 N, and to Cl of the species; its sort is unchecked against measurements", "r²SCAN": 0.28, "RPBE": 0.23, "PBEsol": 0.22}, {"member": "hydroxylated monoclinic HfO₂(-111), with 2.3 terminal OH and 2.3 bridging OH per nm²", "note": "4f7/2 of surface Hf bonded to 6 O, and to Cl of the species; its sort is unchecked against measurements", "r²SCAN": 0.07, "HSE06": 0.07, "PBEsol": 0.05}], "agreement": {"margin": 0.1, "all methods": {"on_each_member's_sign": {"agree": 6, "disagree": 0, "too_close_to_tell": 1}, "on_each_pair's_order": {"agree": 15, "disagree": 0, "too_close_to_tell": 6}}, "PBEsol against r²SCAN": {"on_each_member's_sign": {"agree": 6, "disagree": 0, "too_close_to_tell": 1}, "on_each_pair's_order": {"agree": 15, "disagree": 0, "too_close_to_tell": 6}, "mean_difference": 0.0143, "mean_absolute_difference_as_percent_of_the_mean_size": 20.9, "mean_absolute_difference_in_changes_between_members_as_percent_of_their_mean_size": 21.8}, "RPBE against r²SCAN": {"on_each_member's_sign": {"agree": 6, "disagree": 0}, "on_each_pair's_order": {"agree": 9, "disagree": 0, "too_close_to_tell": 6}, "mean_difference": 0.0183, "mean_absolute_difference_as_percent_of_the_mean_size": 18.1, "mean_absolute_difference_in_changes_between_members_as_percent_of_their_mean_size": 21.2}}}]}